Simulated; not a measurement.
{"formula": "WPO5", "space_group": "P2_12_12_1", "property": "electric field gradients and quadrupole couplings", "method": {"name": "r²SCAN+U (U = 3 eV on W)", "program": "dft", "known_error": "In our tests on 74 crystals, none a known magnet or with a U, 83 quadrupole couplings lay typically 10% from the measured ones, but small ones can be far off, and in four salts with nearly degenerate d orbitals Fe's Mössbauer splittings were mostly 1.6 to 3 times too large."}, "notes": ["The gradients are for atoms at rest. Vzz is the tensor's principal value of largest size. A coupling is the size of eQVzz/h, for the isotope's tabulated quadrupole moment Q (Stone, IAEA, INDC(NDS)-0833, 2021). A site's number counts its element's sites in the structure's order.", "Spin–orbit coupling is left out, which can move the gradients at and beside W. In our tests it moved some heavy elements' by next to nothing, and Bi's in Bi₂Se₃ by over half.", "We haven't compared a gradient at W1 and W2 with measurement, so the known error doesn't cover it.", "The gradients are those of the magnetic state, whose order, uneven filling of the orbitals or slight distortion can give a site a gradient or an asymmetry that the structure's symmetry forbids. Where it makes a site's atoms differ, the largest is given. An NQR line leaves out the hyperfine field of that order, which would split it.", "The remaining notes are on the crystal's structure and ground state.", "A real form can lie above another if it is made at high pressure or temperature. DFT can also misrank two forms, as r²SCAN puts rutile above anatase, and hcp Co above bcc.", "The gap in r²SCAN+U may be too narrow, but a U on Mo or W can also open a gap in a crystal that is really a metal.", "The magnetic orders were compared without spin–orbit coupling, which is strong on W, and can change which is lowest.", "r²SCAN+U can choose the wrong magnetic order, or give one to a crystal that really has none.", "A U can give moments to a compound with one d electron that really has none, as it does the metal SrVO₃, and VO₂, whose ions really pair.", "With a U, an order of the d orbitals can distort a crystal far more than it really does."], "caution": "Some of these results are doubtful; see the notes after them.", "values": {"sites": {"W1": {"Vzz_1e21_V_per_m2": 8.49, "asymmetry": 0.79}, "W2": {"Vzz_1e21_V_per_m2": 6.89, "asymmetry": 0.37}, "P1": {"Vzz_1e21_V_per_m2": 4.09, "asymmetry": 0.17}, "P2": {"Vzz_1e21_V_per_m2": 3.88, "asymmetry": 0.1}, "O1": {"Vzz_1e21_V_per_m2": -4.0, "asymmetry": 0.72, "Vzz_axis": "at 74° to its shortest bond (to W)", "isotope": "17O", "quadrupole_coupling_size_MHz": 2.48, "highest_NQR_line_MHz": 0.686}, "O2": {"Vzz_1e21_V_per_m2": -3.53, "asymmetry": 0.92, "Vzz_axis": "at 85° to its shortest bond (to W)", "isotope": "17O", "quadrupole_coupling_size_MHz": 2.18, "highest_NQR_line_MHz": 0.585}, "O3": {"Vzz_1e21_V_per_m2": 10.8, "asymmetry": 0.07, "Vzz_axis": "towards a neighbouring P", "isotope": "17O", "quadrupole_coupling_size_MHz": 6.68, "highest_NQR_line_MHz": 2.0}, "O4": {"Vzz_1e21_V_per_m2": 10.6, "asymmetry": 0.05, "Vzz_axis": "towards a neighbouring P", "isotope": "17O", "quadrupole_coupling_size_MHz": 6.54, "highest_NQR_line_MHz": 1.96}, "O5": {"Vzz_1e21_V_per_m2": 10.9, "asymmetry": 0.02, "Vzz_axis": "towards a neighbouring P", "isotope": "17O", "quadrupole_coupling_size_MHz": 6.76, "highest_NQR_line_MHz": 2.03}, "O6": {"Vzz_1e21_V_per_m2": 11.0, "asymmetry": 0.13, "Vzz_axis": "towards a neighbouring P", "isotope": "17O", "quadrupole_coupling_size_MHz": 6.84, "highest_NQR_line_MHz": 2.04}, "O7": {"Vzz_1e21_V_per_m2": 10.4, "asymmetry": 0.26, "Vzz_axis": "towards a neighbouring P", "isotope": "17O", "quadrupole_coupling_size_MHz": 6.42, "highest_NQR_line_MHz": 1.9}, "O8": {"Vzz_1e21_V_per_m2": 10.1, "asymmetry": 0.22, "Vzz_axis": "towards a neighbouring P", "isotope": "17O", "quadrupole_coupling_size_MHz": 6.23, "highest_NQR_line_MHz": 1.85}, "O9": {"Vzz_1e21_V_per_m2": 13.6, "asymmetry": 0.46, "Vzz_axis": "along b", "isotope": "17O", "quadrupole_coupling_size_MHz": 8.43, "highest_NQR_line_MHz": 2.44}, "O10": {"Vzz_1e21_V_per_m2": 2.57, "asymmetry": 0.31, "Vzz_axis": "along b (towards a neighbouring W)", "isotope": "17O", "quadrupole_coupling_size_MHz": 1.59, "highest_NQR_line_MHz": 0.468}}}, "structure": {"cell": {"a": 5.285, "b": 12.313, "c": 13.058}, "sites": [["W", "4a", 0.2437, 0.1003, 0.3998], ["W", "4a", 0.2467, 0.4016, 0.4044], ["P", "4a", 0.2261, 0.3684, 0.7699], ["P", "4a", 0.2326, 0.1313, 0.7698], ["O", "4a", 0.0263, 0.0784, 0.5182], ["O", "4a", 0.027, 0.4207, 0.5109], ["O", "4a", 0.0289, 0.6194, 0.7763], ["O", "4a", 0.042, 0.8795, 0.7697], ["O", "4a", 0.0561, 0.881, 0.1931], ["O", "4a", 0.0774, 0.6192, 0.1875], ["O", "4a", 0.2281, 0.5583, 0.3618], ["O", "4a", 0.2325, 0.942, 0.3624], ["O", "4a", 0.248, 0.7501, 0.3184], ["O", "4a", 0.2493, 0.2505, 0.4188]], "relaxed_in": "r²SCAN+U (U = 3 eV on W)", "starting_structure": "a measured one from the Crystallography Open Database"}, "ground_state": {"method": "r²SCAN+U", "program": "dft", "energy_above_hull_meV_per_atom": 18, "magnetic_order": "ferromagnetic", "kind_of_order_is_decided_in_this_method": false}, "notes_on_the_results": {"notes": ["By Löwdin's projections, O5's p orbital along the axis of Vzz holds 1.55 electrons, and the two across it 1.79 each on average; O6's p orbital along the axis of Vzz holds 1.55 electrons, and the two across it 1.79 each on average; O9's p orbital along the axis of Vzz holds 1.48 electrons, and the two across it 1.80 each on average. These counts move charge from anions to cations, so they compare only between sites with like neighbours, and to about 0.03 electron. In our tests such counts followed large changes of a gradient, but not always those of about 10%.", "Where the asymmetry is near 1, Vzz's sign and axis say little.", "The remaining notes are on the crystal's structure and ground state.", "The crystal's relaxation began in space group Pnma with 56 atoms in the primitive cell, and didn't keep that symmetry.", "The crystal lies 18 meV per atom above another structure of this formula, one from the Materials Project in space group P2_12_12_1 too but with its atoms arranged differently.", "The magnetic order is undecided, since the lowest states are too close to rank with confidence.", "The electrons with a U may settle in several states, and this is the lowest that a search found in this cell."]}, "run_times": {"this_property": ["r²SCAN+U single point with electric field gradients (56 atoms, 63 k-points, spin-polarised): 2.5 min on 16 vCPUs (AMD EPYC).", "r²SCAN+U single point (56 atoms, 63 k-points, spin-polarised): 2.9 min on 16 vCPUs (AMD EPYC).", "Together these used 86 vCPU-minutes."]}}